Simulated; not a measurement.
{"series": "BN*, on the clean faces of conductors", "what_changes": "the face", "about": "These values are gathered from the members' own records, and the series may have further members that aren't given here. A pair of members is compared in the methods that have both. The methods disagree on it if two put it in opposite orders, each by more than any stated margin, and it's otherwise too close to tell if one is within that margin. Signs are counted likewise. A percentage is null where the mean size is within the margin. Agreement between methods doesn't show that they're right.", "quantities": [{"quantity": "the energy of BH3(g) + NH3(g) → BN* + 3 H2(g), in eV", "methods_and_checks": ["Plane-wave PAW DFT. rev-vdW-DF2 made the structures and vibrations, from starts that learned potentials proposed, and r²SCAN+rVV10, optB88-vdW and RPBE are single points on those structures. optB88-vdW is close kin to rev-vdW-DF2, so their agreement shows little, and RPBE has no dispersion, so it binds large fragments too weakly. A star marks what is adsorbed. Each fragment is alone in its cell on a clean face, where a film that grows is crowded and rough. Energies are electronic, with no zero-point energy unless they say so. Against 9 binding energies of H, O and small molecules on Ru, Rh and Ir, derived from measurements, the mean absolute error was 0.33 eV (29% of the mean size) in rev-vdW-DF2, 0.49 (43%) in r²SCAN+rVV10, 0.33 (29%) in optB88-vdW and 0.29 (25%) in RPBE. In rev-vdW-DF2, all of them were too strong. RPBE's error is mostly that of NH₃ and two alkanes, which it binds too weakly or not at all. In rev-vdW-DF2, 7 differences between them of over 0.2 eV (0.61 on average) were 25% off, and 100% had the right sign. So rev-vdW-DF2 missed our pass mark (0.2 eV and 25%, with differences under 50% off and 85% right in sign). Trends between faces are barely tested. No measured case had a halogen, a precursor or a large ligand, or was on Mo or a compound. No measured case had B, Si, P, a bare cluster or a C–C scission, and the error in an energy of formation grows with each atom."], "members": [{"member": "Al₃Sc(111)", "rev-vdW-DF2": -1.17, "r²SCAN+rVV10": -1.22, "optB88-vdW": -1.25, "RPBE": -0.45}, {"member": "Al₃Ta(110)", "rev-vdW-DF2": -0.92, "r²SCAN+rVV10": -0.82, "optB88-vdW": -0.95, "RPBE": -0.39}, {"member": "Al₃Ti(110)", "rev-vdW-DF2": -1.05, "r²SCAN+rVV10": -0.89, "optB88-vdW": -1.08, "RPBE": -0.41}, {"member": "C54-TiSi₂(111)", "note": "It moves an atom of the slab by 1.19 Å, so it doesn't simply lie on the face as that was cut.", "rev-vdW-DF2": -1.03, "r²SCAN+rVV10": -0.81, "optB88-vdW": -0.97, "RPBE": -0.28}, {"member": "CoAl(110)", "rev-vdW-DF2": -1.1, "r²SCAN+rVV10": -1.09, "optB88-vdW": -1.07, "RPBE": -0.44}, {"member": "CoSi(100)", "rev-vdW-DF2": -0.51, "r²SCAN+rVV10": -0.46, "optB88-vdW": -0.46, "RPBE": 0.05}, {"member": "CoSi₂(111)", "rev-vdW-DF2": -0.44, "r²SCAN+rVV10": -0.41, "optB88-vdW": -0.45, "RPBE": 0.11}, {"member": "CsCl-type RuSi(110)", "note": "It moves an atom of the slab by 1.51 Å, so it doesn't simply lie on the face as that was cut.", "rev-vdW-DF2": -0.31, "r²SCAN+rVV10": -0.19, "optB88-vdW": -0.51, "RPBE": 0.36}, {"member": "Ir(111)", "rev-vdW-DF2": -0.58, "r²SCAN+rVV10": -0.64, "optB88-vdW": -0.43, "RPBE": 0.1}, {"member": "Ir(211)", "rev-vdW-DF2": -2.01, "r²SCAN+rVV10": -2.1, "optB88-vdW": -1.85, "RPBE": -1.33}, {"member": "IrAl(110)", "rev-vdW-DF2": -0.77, "r²SCAN+rVV10": -0.8, "optB88-vdW": -0.72, "RPBE": -0.11}, {"member": "IrSi(011)", "rev-vdW-DF2": -0.8, "r²SCAN+rVV10": -0.74, "optB88-vdW": -0.79, "RPBE": -0.25}, {"member": "MnP-type RhSi(011)", "rev-vdW-DF2": -0.44, "r²SCAN+rVV10": -0.27, "optB88-vdW": -0.46, "RPBE": 0.13}, {"member": "Mo(110)", "rev-vdW-DF2": -2.4, "r²SCAN+rVV10": -2.43, "optB88-vdW": -2.34, "RPBE": -1.76}, {"member": "Mo(321)", "rev-vdW-DF2": -2.85, "r²SCAN+rVV10": -2.93, "optB88-vdW": -2.73, "RPBE": -2.16}, {"member": "NbSi₂(10-12)", "rev-vdW-DF2": -1.5, "r²SCAN+rVV10": -1.39, "optB88-vdW": -1.41, "RPBE": -0.85}, {"member": "NiAl(110)", "rev-vdW-DF2": -0.65, "r²SCAN+rVV10": -0.65, "optB88-vdW": -0.64, "RPBE": 0.03}, {"member": "NiSi(111)", "rev-vdW-DF2": -1.21, "r²SCAN+rVV10": -1.27, "optB88-vdW": -1.16, "RPBE": -0.56}, {"member": "NiSi₂(111)", "rev-vdW-DF2": -0.09, "r²SCAN+rVV10": 0.02, "optB88-vdW": -0.13, "RPBE": 0.42}, {"member": "PtSi(011)", "rev-vdW-DF2": -0.43, "r²SCAN+rVV10": -0.33, "optB88-vdW": -0.44, "RPBE": 0.06}, {"member": "Rh(111)", "rev-vdW-DF2": -0.71, "r²SCAN+rVV10": -0.74, "optB88-vdW": -0.58, "RPBE": -0.01}, {"member": "Rh(211)", "rev-vdW-DF2": -1.96, "r²SCAN+rVV10": -2.02, "optB88-vdW": -1.82, "RPBE": -1.27}, {"member": "RhAl(110)", "rev-vdW-DF2": -0.61, "r²SCAN+rVV10": -0.61, "optB88-vdW": -0.58, "RPBE": 0.04}, {"member": "Ru(0001)", "rev-vdW-DF2": -1.2, "r²SCAN+rVV10": -1.2, "optB88-vdW": -1.08, "RPBE": -0.52}, {"member": "Ru(10-15)", "rev-vdW-DF2": -2.31, "r²SCAN+rVV10": -2.32, "optB88-vdW": -2.19, "RPBE": -1.64}, {"member": "RuAl(100)", "rev-vdW-DF2": -0.52, "r²SCAN+rVV10": -0.33, "optB88-vdW": -0.56, "RPBE": 0.02}, {"member": "TaSi₂(10-12)", "rev-vdW-DF2": -1.38, "r²SCAN+rVV10": -1.27, "optB88-vdW": -1.33, "RPBE": -0.72}, {"member": "tetragonal MoSi₂(112)", "rev-vdW-DF2": -0.55, "r²SCAN+rVV10": -0.42, "optB88-vdW": -0.54, "RPBE": 0.0}, {"member": "tetragonal WSi₂(112)", "note": "It moves an atom of the slab by 1.45 Å, so it doesn't simply lie on the face as that was cut.", "rev-vdW-DF2": -0.57, "r²SCAN+rVV10": -0.58, "optB88-vdW": -0.59, "RPBE": 0.03}, {"member": "γ-TiAl(110)", "rev-vdW-DF2": -1.5, "r²SCAN+rVV10": -1.41, "optB88-vdW": -1.51, "RPBE": -0.83}, {"member": "δ-Ni₂Si(100)", "rev-vdW-DF2": -0.7, "r²SCAN+rVV10": -0.7, "optB88-vdW": -0.61, "RPBE": -0.08}], "agreement": {"margin": 0.05, "all methods but RPBE": {"on_each_member's_sign": {"agree": 30, "disagree": 0, "too_close_to_tell": 1}, "on_each_pair's_order": {"agree": 403, "disagree": 10, "too_close_to_tell": 52}}, "all methods": {"on_each_member's_sign": {"agree": 18, "disagree": 6, "too_close_to_tell": 7}, "on_each_pair's_order": {"agree": 389, "disagree": 13, "too_close_to_tell": 63}}, "r²SCAN+rVV10 against rev-vdW-DF2": {"on_each_member's_sign": {"agree": 30, "disagree": 0, "too_close_to_tell": 1}, "on_each_pair's_order": {"agree": 430, "disagree": 1, "too_close_to_tell": 34}, "mean_difference": 0.0403, "mean_absolute_difference_as_percent_of_the_mean_size": 7.0, "mean_absolute_difference_in_changes_between_members_as_percent_of_their_mean_size": 13.5}, "optB88-vdW against rev-vdW-DF2": {"on_each_member's_sign": {"agree": 31, "disagree": 0}, "on_each_pair's_order": {"agree": 413, "disagree": 5, "too_close_to_tell": 47}, "mean_difference": 0.0335, "mean_absolute_difference_as_percent_of_the_mean_size": 6.3, "mean_absolute_difference_in_changes_between_members_as_percent_of_their_mean_size": 11.8}, "RPBE against rev-vdW-DF2": {"on_each_member's_sign": {"agree": 18, "disagree": 6, "too_close_to_tell": 7}, "on_each_pair's_order": {"agree": 412, "disagree": 2, "too_close_to_tell": 51}, "mean_difference": 0.631, "mean_absolute_difference_as_percent_of_the_mean_size": 60.6, "mean_absolute_difference_in_changes_between_members_as_percent_of_their_mean_size": 10.2}}}]}